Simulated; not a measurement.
{"formula": "TiZnSn", "space_group": "Amm2", "property": "Bader charges", "method": {"name": "r²SCAN, with Bader's analysis of the density", "program": "our DFT code", "known_error": "In our tests on over 100 crystals, our DFT code's and VASP's mean charges of an element differed by 0.01 e in the median, and by about 0.3 e at most, in perchlorates, where our DFT code's match a calculation with all the electrons."}, "notes": ["Sites are numbered by element in the order of the structure's list, and are given only where an element's atoms differ by 0.05 e or more.", "A Bader charge is not an oxidation state: in a salt it's usually smaller, and in an alloy it also counts how the atoms share the space.", "Our own script averages the atoms' charges, and gives any maximum of the density on a bond between two like atoms of a non-metal or metalloid to those atoms.", "Electrons between the atoms, as in an electride, count as an atom's unless the density has a maximum there.", "The values leave out spin–orbit coupling."], "structure": {"cell": {"a": 4.119, "b": 4.06, "c": 12.694}, "sites": [["Ti", "2a", 0, 0, 0], ["Ti", "2a", 0, 0, 0.3077], ["Zn", "2a", 0, 0, 0.6441], ["Zn", "2b", 0.5, 0, 0.4871], ["Sn", "2b", 0.5, 0, 0.1497], ["Sn", "2b", 0.5, 0, 0.8419]], "relaxed_in": "r²SCAN", "starting_structure": "a calculated one from the Alexandria database"}, "values": {"mean_charges_e": {"Ti": 1.09, "Zn": -0.36, "Sn": -0.73}, "charges_of_unlike_sites_e": {"Zn1": -0.33, "Zn2": -0.39, "Sn1": -0.58, "Sn2": -0.88}, "mean_basin_volumes_Å3": {"Ti": 12.4, "Zn": 16.6, "Sn": 24.1}}, "ground_state": {"method": "r²SCAN", "program": "our DFT code", "energy_above_hull_meV_per_atom": 74, "magnetic_order": "none"}, "run_times": {"this_property": ["Our DFT code, r²SCAN single point with Bader charges (6 atoms, 768 k-points): 71 s on 4 vCPUs (Intel Xeon)."]}}